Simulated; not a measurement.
{"formula": "MgAl2O4", "space_group": "Pnma", "property": "infrared spectrum", "method": {"name": "r²SCAN, from the harmonic vibrations at Γ and the Born charges", "program": "dft", "known_error": "In our tests of r²SCAN on 200 measured infrared and Raman lines of 41 crystals, half of the frequencies were within 1.6% and nine in ten within 7%, soft ones worst, but no intensity was compared with a measurement."}, "notes": ["By symmetry, the optical modes are 14Ag + 7B1g + 14B2g + 7B3g, seen in Raman spectra alone; 13B1u + 6B2u + 13B3u, seen in infrared spectra alone; and 7Au, seen in neither.", "The lines are at their harmonic, transverse frequencies. Stability away from Γ wasn't calculated. Only some are described one by one, mostly the strongest. Intensities are areas, averaged over directions and for a mole of the formula as it's written. A relative one has the largest as 100, and is null where symmetry forbids the line. Brackets give the direction of the field that is absorbed. Only the main shares of the kinetic energy are given. A line with no motion named may still stretch bonds.", "The remaining notes are on the crystal's structure and ground state.", "The measured crystal that matches it was made under high pressure, and may be only metastable at normal pressure.", "A real form can lie above another if it is made at high pressure or temperature. DFT can also misrank two forms, as r²SCAN puts rutile above anatase, and hcp Co above bcc.", "The gap in r²SCAN is typically 20 to 30% too narrow, by our tests."], "structure": {"cell": {"a": 8.661, "b": 2.784, "c": 9.932}, "sites": [["Mg", "4c", 0.2451, 0.25, 0.1524], ["Al", "4c", 0.0585, 0.25, 0.3834], ["Al", "4c", 0.0868, 0.25, 0.8967], ["O", "4c", 0.0883, 0.25, 0.5706], ["O", "4c", 0.2992, 0.25, 0.8315], ["O", "4c", 0.3799, 0.25, 0.5292], ["O", "4c", 0.4638, 0.25, 0.2838]], "relaxed_in": "r²SCAN", "starting_structure": "a measured one from the Crystallography Open Database"}, "values": {"infrared_active_lines": 32, "strongest_line_cm-1": 438, "its_intensity_km_per_mol": 1275, "total_intensity_km_per_mol": 5340, "highest_polar_longitudinal_frequency_cm-1": 901, "lines": [{"frequency_cm-1": 117, "symmetry": "B3u (∥ a)", "relative_intensity": 8, "raman_active": false, "kinetic_energy": "O 62%, Al 24%"}, {"frequency_cm-1": 273, "symmetry": "B3u (∥ a)", "relative_intensity": 24, "raman_active": false, "kinetic_energy": "Mg 47%, O 33%, Al 21%"}, {"frequency_cm-1": 283, "symmetry": "B1u (∥ c)", "relative_intensity": 41, "raman_active": false, "kinetic_energy": "Mg 67%, O 28%"}, {"frequency_cm-1": 438, "symmetry": "B2u (∥ b)", "relative_intensity": 100, "raman_active": false, "kinetic_energy": "O 62%, Al 37%", "motion": "stretches Al–O"}, {"frequency_cm-1": 468, "symmetry": "B3u (∥ a)", "relative_intensity": 26, "raman_active": false, "kinetic_energy": "O 60%, Al 34%"}, {"frequency_cm-1": 490, "symmetry": "B3u (∥ a)", "relative_intensity": 25, "raman_active": false, "kinetic_energy": "O 48%, Al 43%", "motion": "stretches Al–O"}, {"frequency_cm-1": 558, "symmetry": "B1u (∥ c)", "relative_intensity": 26, "raman_active": false, "kinetic_energy": "O 69%, Al 29%", "motion": "stretches Al–O"}, {"frequency_cm-1": 600, "symmetry": "B2u (∥ b)", "relative_intensity": 28, "raman_active": false, "kinetic_energy": "O 75%, Al 25%", "motion": "stretches Al–O"}, {"frequency_cm-1": 604, "symmetry": "B1u (∥ c)", "relative_intensity": 33, "raman_active": false, "kinetic_energy": "O 81%, Al 18%", "motion": "stretches Al–O"}, {"frequency_cm-1": 862, "symmetry": "B2g", "relative_intensity": null, "raman_active": true, "kinetic_energy": "O 72%, Al 25%", "motion": "stretches Al–O"}], "all_absorbing_lines_cm-1": [117, 165, 173, 212, 226, 232, 273, 283, 304, 338, 355, 372, 382, 391, 395, 419, 438, 468, 484, 490, 526, 558, 588, 600, 604, 604, 718, 727, 771, 778, 826, 830], "their_relative_intensities": [8, 0, 4, 7, 5, 0, 24, 41, 20, 1, 1, 3, 1, 1, 4, 0, 100, 26, 18, 25, 10, 26, 24, 28, 0, 33, 1, 0, 0, 0, 6, 0]}, "ground_state": {"method": "r²SCAN", "program": "dft", "energy_above_hull_meV_per_atom": 90, "magnetic_order": "none"}, "notes_on_the_results": {"notes": ["The Born charges, as means over directions and each element's atoms, are 2.21 for Mg, 2.89 for Al and −2.00 for O.", "The remaining notes are on the crystal's structure and ground state.", "The crystal lies 90 meV per atom above another structure of this formula, a measured one (COD 9005807) in space group Fd-3m."]}, "run_times": {"this_property": ["r²SCAN DFPT Γ-point phonons, permittivity and Born charges with their ground state (28 atoms, 40 k-points, 160-point k-mesh for the field's response in a reduced basis): 24 min on 4 vCPUs (Intel Xeon Platinum 8488C)."]}}